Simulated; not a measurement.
{"formula": "Sc2Ir5Sb", "space_group": "Pbam", "property": "relaxed structure and formation energy", "method": {"name": "r²SCAN", "program": "our DFT code", "known_error": "On alloys and other crystals with few anions or none in our tests, it missed measured formation enthalpies by 0.05 eV per atom and volumes by 1.5% on average. Its competing phases and elements may have used any of our builds. Put on one zero, their energies agreed within 0.13 meV per atom in nine of ten, but about one magnetic run in fifty ended in another state."}, "notes": ["A learned potential took the relaxation's first steps, and DFT finished it. No distortion of lower symmetry was looked for, except any that an order of spins or orbitals brings, so the crystal may be unstable against one.", "The values with spin–orbit coupling rest on a further run, with no atom moved. All the others leave it out. In our tests on six compounds, our DFT code and VASP differed by 0.01 eV per atom on average in the coupling's effect on the formation energy.", "The hull is built from a list of measured and predicted phases of these elements, in the same method. Most of those were relaxed by a learned potential and then loosely by DFT, which in a few left the potential's cell as it was.", "In our tests the cohesive energies of 22 transition metals missed by 0.4 eV per atom on average, and a compound carries its elements' errors in proportion.", "The states at the Fermi level are averaged over about 0.1 eV.", "A label such as Ir1 counts that element's sites, in the structure's order.", "The formation energy is relative to hcp Sc (ferromagnetic in r²SCAN, unlike the real metal; the moments lower that metal by about 40 meV per Sc atom), fcc Ir and rhombohedral Sb.", "Our list of phases has no other structure of this formula, so none was compared."], "structure": {"cell": {"a": 5.568, "b": 11.067, "c": 4.091}, "sites": [["Sc", "4g", 0.1983, 0.1384, 0], ["Ir", "2b", 0, 0, 0.5], ["Ir", "4g", 0.2134, 0.3814, 0], ["Ir", "4h", 0.0422, 0.7534, 0.5], ["Sb", "2d", 0, 0.5, 0.5]], "relaxed_in": "r²SCAN", "before_relaxation": {"source": "a guess, made by putting other elements into another crystal's structure, and relaxing or resizing it with learned potentials", "space_group": "Pbam", "cell": {"a": 5.596, "b": 11.106, "c": 4.069}, "sites": [["Sc", "4g", 0.2037, 0.1377, 0], ["Ir", "2b", 0, 0, 0.5], ["Ir", "4g", 0.2211, 0.3788, 0], ["Ir", "4h", 0.0381, 0.7534, 0.5], ["Sb", "2d", 0, 0.5, 0.5]]}}, "values": {"formation_energy_eV_per_atom": -0.748, "energy_above_hull_meV_per_atom": 0, "cohesive_energy_eV_per_atom": 6.53, "band_gap_eV": 0.0, "states_at_fermi_level_per_eV_per_atom": 0.45, "unenhanced_sommerfeld_coefficient_mJ_per_K2_per_mol_of_atoms": 1.06, "density_g_per_cm3": 15.45, "volume_Å3_per_atom": 15.76, "magnetic_order": "none", "formation_energy_with_spin_orbit_eV_per_atom": -0.722, "band_gap_with_spin_orbit_eV": 0.0, "states_at_fermi_level_with_spin_orbit_per_eV_per_atom": 0.47, "dimensions_of_bonding": 3, "is_polar": false, "nearest_neighbours_Å": {"Sc–Ir": 2.69, "Ir–Sb": 2.71, "Ir–Ir": 2.74}, "neighbours": {"Sc": "10 Ir at 2.69 to 2.89 Å and 2 Sb at 3.06 Å [cuboctahedron]", "Ir1": "6 Ir (2 at 2.74 and 4 at 2.91 Å), 4 Sc at 2.78 Å and 2 Sb at 2.78 Å [cuboctahedron]", "Ir2": "4 Sc at 2.69 to 2.89 Å, 2 Sb at 2.71 Å and 6 Ir (2 at 2.84, 2 at 2.90 and 2 at 2.91 Å) [cuboctahedron]", "Ir3": "4 Sc (2 at 2.72 and 2 at 2.81 Å), 7 Ir at 2.74 to 2.90 Å and 1 Sb at 2.81 Å [cuboctahedron]", "Sb": "8 Ir (4 at 2.71, 2 at 2.78 and 2 at 2.81 Å) and 4 Sc at 3.06 Å [cuboctahedron]"}, "shortest_distances_of_other_pairs_Å": {"Sc–Sc": 3.72}, "lowest_mixture_of_other_formulas": [{"formula": "ScIr2", "space_group": "P6_3/mmc", "share_of_atoms": 0.713, "formation_energy_eV_per_atom": -0.848, "structure_is_from": "OQMD"}, {"formula": "IrSb2", "space_group": "P2_1/c", "share_of_atoms": 0.188, "formation_energy_eV_per_atom": -0.434, "structure_is_from": "the Materials Project"}, {"formula": "ScIr7", "space_group": "Fm-3m", "share_of_atoms": 0.1, "formation_energy_eV_per_atom": -0.389, "structure_is_from": "Alexandria"}], "energy_above_that_mixture_meV_per_atom": -23}, "notes_on_the_results": {"notes": ["The ScIr₂ in the mixture lies 37 meV per atom below a measured form, which is in space group Fd-3m (COD 2310175).", "The relaxed crystal is itself among the listed phases, one built by analogy with a form of Sc₂Rh₅Sb.", "No lower state came from starting with parallel spins."]}, "run_times": {"relaxation_and_ground_state": ["The learned potential PET-MAD, first guess at the structure, which DFT may not use (16 atoms): 12 s on 4 vCPUs (AMD EPYC).", "Our DFT code, r²SCAN single point, 2 runs (16 atoms): 16 s (140 k-points, light settings) and 22 s (32 k-points, spin-polarised) on 4 vCPUs (AMD EPYC).", "Our DFT code, r²SCAN single point, 3 runs (16 atoms): from 13 s to 14 s (both of those: 140 k-points, spin-polarised, light settings) on 16 vCPUs (AMD EPYC), summing to 41 s.", "Our DFT code, r²SCAN relaxation (16 atoms, 168 k-points, 7 steps): 20 s on 16 vCPUs (AMD EPYC).", "Our DFT code, r²SCAN single point with band energies (16 atoms, 180 k-points, bands at 170 k-points): 19 s on 16 vCPUs (AMD EPYC).", "Our DFT code, r²SCAN single point with density of states (16 atoms, 108 k-points, 864-point k-mesh for the density of states): 19 s on 16 vCPUs (AMD EPYC).", "Our DFT code, r²SCAN+SOC single point with density of states (16 atoms, 108 k-points, 864-point k-mesh for the density of states): 63 s on 16 vCPUs (AMD EPYC).", "Together these used 47 vCPU-minutes."]}}